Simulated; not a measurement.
{"formula": "Ta4C3", "space_group": "C2/m", "property": "electric field gradients and quadrupole couplings", "method": {"name": "r²SCAN", "program": "dft", "known_error": "In our tests on 74 crystals, 83 quadrupole couplings of various elements lay typically 10% from the measured ones, and within 25% four times in five, though small ones can be far off."}, "notes": ["The gradients are for atoms at rest. Vzz is the tensor's principal value of largest size. A coupling is the size of eQVzz/h, for the isotope's tabulated quadrupole moment Q (Stone, IAEA, INDC(NDS)-0833, 2021). A site's number counts its element's sites in the structure's order.", "Spin–orbit coupling is left out, which can move the gradients at and beside Ta. In our tests it moved some heavy elements' by next to nothing, and Bi's in Bi₂Se₃ by over half."], "caution": "Some of these results are doubtful; see the notes after them.", "structure": {"cell": {"a": 11.506, "b": 3.114, "c": 5.446, "beta": 117.92}, "sites": [["Ta", "4i", 0.1245, 0, 0.4556], ["Ta", "4i", 0.3737, 0, 0.0352], ["C", "2a", 0, 0, 0], ["C", "4i", 0.2617, 0, 0.2646]], "relaxed_in": "r²SCAN", "starting_structure": "a calculated one from the Alexandria database"}, "values": {"sites": {"Ta1": {"Vzz_1e21_V_per_m2": -18.3, "asymmetry": 0.55, "Vzz_axis": "towards a neighbouring C", "isotope": "181Ta", "quadrupole_coupling_size_MHz": 1402, "highest_NQR_line_MHz": 291}, "Ta2": {"Vzz_1e21_V_per_m2": 11.9, "asymmetry": 0.94, "Vzz_axis": "at 75° to its shortest bond (to C)", "isotope": "181Ta", "quadrupole_coupling_size_MHz": 909, "highest_NQR_line_MHz": 176}, "C1": {"Vzz_1e21_V_per_m2": -0.69, "asymmetry": 0.66}, "C2": {"Vzz_1e21_V_per_m2": 0.44, "asymmetry": 0.29}}}, "ground_state": {"method": "r²SCAN", "program": "dft", "energy_above_hull_meV_per_atom": 94, "magnetic_order": "none"}, "notes_on_the_results": {"notes": ["By Löwdin's projections, Ta1's d orbitals hold 3.88 electrons, and dxy + dx²−y² − (dxz + dyz)/2 − dz² is −0.05, with z along the axis of Vzz; Ta2's d orbitals hold 3.86 electrons, and dxy + dx²−y² − (dxz + dyz)/2 − dz² is −0.05, with z along the axis of Vzz. These counts move charge from anions to cations, so they compare only between sites with like neighbours, and to about 0.03 electron. A positive imbalance makes Vzz more positive, but uneven p orbitals, which aren't counted, often outweigh it.", "At C1 and C2, a coarser mesh of k-points may change the gradient by up to a quarter, or by 0.04 × 10²¹ V/m² where it is small.", "Where the asymmetry is near 1, Vzz's sign and axis say little.", "The remaining notes are on the crystal's structure and ground state.", "The crystal lies 94 meV per atom above another structure of this formula, one from our own calculations in space group R-3m."]}, "run_times": {"this_property": ["r²SCAN single point with electric field gradients, 2 runs (7 atoms): 8 s (2,304 k-points) and 21 s (5,120 k-points) on 16 vCPUs (AMD EPYC).", "r²SCAN single point (7 atoms, 1,125 k-points): 6 s on 16 vCPUs (AMD EPYC).", "Together these used 9.3 vCPU-minutes."]}}